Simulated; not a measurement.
{"formula": "SrZrF6", "space_group": "Fm-3m", "property": "electric field gradients and quadrupole couplings", "method": {"name": "r²SCAN", "program": "dft", "known_error": "In our tests on 74 crystals, 83 quadrupole couplings of various elements lay typically 10% from the measured ones, and within 25% four times in five, though small ones can be far off."}, "notes": ["The gradients are for atoms at rest. Vzz is the tensor's principal value of largest size.", "The remaining notes are on the crystal's structure and ground state.", "The gap of a halide in r²SCAN is typically 25 to 35% too narrow, by our tests."], "caution": "The crystal's structure or ground state is in some doubt; see the notes after the results.", "structure": {"cell": {"a": 8.864}, "sites": [["Sr", "4a", 0, 0, 0], ["Zr", "4b", 0.5, 0.5, 0.5], ["F", "24e", 0.2726, 0, 0]], "relaxed_in": "r²SCAN", "starting_structure": "a calculated one from the Alexandria database"}, "values": {"sites": {"Sr": {"Vzz_1e21_V_per_m2": 0.0}, "Zr": {"Vzz_1e21_V_per_m2": 0.0}, "F": {"Vzz_1e21_V_per_m2": 3.51, "asymmetry": 0.0, "Vzz_axis": "along ⟨100⟩ (towards a neighbouring Zr)"}}}, "ground_state": {"method": "r²SCAN", "program": "dft", "energy_above_hull_meV_per_atom": 58, "magnetic_order": "none"}, "notes_on_the_results": {"notes": ["Among the atoms of F, Vzz lies along 3 different directions.", "By Löwdin's projections, F's p orbital along the axis of Vzz holds 1.83 electrons, and the two across it 1.89 each on average. These counts move charge from anions to cations, so they compare only between sites with like neighbours, and to about 0.03 electron. In our tests an imbalance of under 0.2 electron followed the gradient poorly.", "The remaining notes are on the crystal's structure and ground state.", "The crystal's relaxation began in space group C2/m with 8 atoms in the primitive cell, and ended within 0.03 Å of the higher symmetry of space group Fm-3m.", "The crystal lies 58 meV per atom above another structure of this formula, one from the Materials Project in space group Cmme."]}, "run_times": {"this_property": ["r²SCAN single point with electric field gradients (8 atoms, 6×6×6 k-mesh): 13 s on 4 vCPUs (Intel Xeon).", "r²SCAN single point (8 atoms, 6×6×6 k-mesh): 15 s on 4 vCPUs (Intel Xeon).", "Together these used 1.9 vCPU-minutes."]}}